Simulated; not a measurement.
{"formula": "K2CaPuO6", "space_group": "Fm-3m", "property": "relaxed structure and formation energy", "method": {"name": "r²SCAN", "program": "dft", "known_error": "On compounds of Pa to Cm in our tests, with or without rVV10, it missed over 50 measured formation enthalpies by 0.07 to 0.08 eV per atom and 147 volumes by 2.2% on average."}, "notes": ["A learned potential took the relaxation's first steps, and DFT finished it. No distortion of lower symmetry was looked for, except any that an order of spins or orbitals brings, so the crystal may be unstable against one.", "The values with spin–orbit coupling rest on a further run, with no atom moved. All the others leave it out. With Pa to Cm we haven't tested the coupling's effect on the formation energy against measurement, and it can differ much between functionals and between programs.", "The hull is built from a list of measured and predicted phases of these elements, in the same method. Most of those were relaxed by a learned potential and then loosely by DFT, which in a few left the potential's cell as it was.", "In our tests the cohesive energies of Th to Cm missed by up to 1 eV per atom.", "The density takes Pu's mass number as 244.", "The formation energy is relative to bcc K, fcc Ca, distorted δ-Pu (not its usual form, antiferromagnetic in r²SCAN, unlike the real metal) and O₂ molecules.", "Our list of phases has no other structure of this formula, so none was compared.", "Plutonium has no stable isotope, so this crystal is radioactive.", "Its two gaps alone don't show whether spin–orbit coupling has inverted the bands.", "Where empty 5f levels set the gap, that in r²SCAN can be far narrower than a hybrid functional's, and we haven't tested it against measurement.", "With spin–orbit coupling a gap in r²SCAN is usually too narrow, unless the bands are inverted, so it needn't be nearer the real one than the gap without."], "caution": "Some of these results are doubtful; see the notes after them.", "structure": {"cell": {"a": 8.531}, "sites": [["K", "8c", 0.25, 0.25, 0.25], ["Ca", "4a", 0, 0, 0], ["Pu", "4b", 0.5, 0.5, 0.5], ["O", "24e", 0.2706, 0, 0]], "relaxed_in": "r²SCAN", "before_relaxation": {"source": "a calculated one from the Alexandria database", "space_group": "Fm-3m", "cell": {"a": 8.639}, "sites": [["K", "8c", 0.25, 0.25, 0.25], ["Ca", "4a", 0, 0, 0], ["Pu", "4b", 0.5, 0.5, 0.5], ["O", "24e", 0.2709, 0, 0]]}}, "values": {"formation_energy_eV_per_atom": -2.35, "energy_above_hull_meV_per_atom": 45, "cohesive_energy_eV_per_atom": 4.76, "band_gap_eV": 0.66, "gap_is_direct": true, "least_direct_gap_eV": 0.66, "density_g_per_cm3": 4.9, "volume_Å3_per_atom": 15.52, "magnetic_order": "none", "formation_energy_with_spin_orbit_eV_per_atom": -2.432, "band_gap_with_spin_orbit_eV": 0.37, "least_direct_gap_with_spin_orbit_eV": 0.37, "dimensions_of_bonding": 3, "is_polar": false, "nearest_neighbours_Å": {"Pu–O": 1.96, "Ca–O": 2.31, "K–O": 3.02}, "neighbours": {"K": "12 O at 3.02 Å [KO₁₂ cuboctahedron]", "Ca": "6 O at 2.31 Å [CaO₆ octahedron]", "Pu": "6 O at 1.96 Å [PuO₆ octahedron]", "O": "1 Pu at 1.96 Å, 1 Ca at 2.31 Å and 4 K at 3.02 Å"}, "shortest_distances_of_other_pairs_Å": {"K–Ca": 3.69, "K–Pu": 3.69}, "lowest_mixture_of_other_formulas": [{"formula": "K4CaPu3O12", "space_group": "Im-3m", "share_of_atoms": 0.421, "formation_energy_eV_per_atom": -2.662, "structure_is_by_analogy": true}, {"formula": "Ca3PuO6", "space_group": "R-3", "share_of_atoms": 0.263, "formation_energy_eV_per_atom": -3.146, "structure_is_by_analogy": true}, {"formula": "KO2", "space_group": "Immm", "share_of_atoms": 0.19, "formation_energy_eV_per_atom": -0.945, "structure_is_by_analogy": true}, {"formula": "K5PuO6", "space_group": "C2/m", "share_of_atoms": 0.126, "formation_energy_eV_per_atom": -2.114, "structure_is_from": "Alexandria"}], "energy_above_that_mixture_meV_per_atom": 45}, "notes_on_the_results": {"notes": ["With a gap as narrow as this crystal's, r²SCAN can put the wrong valley lowest, as it does in Ge.", "Through its 6 O, Ca shares corners with 6 Pu. Through its 6 O, Pu shares corners with 6 Ca. That count leaves out K.", "No moments survive from a start with parallel spins. The first, coarse run had moments, which died in the relaxation.", "The band gap is direct, at a point near k = (0.51, 0.51, 0). The conduction bands are as low at Γ, to within 0.01 eV. Here k is in the reciprocal axes of the conventional cell."]}, "run_times": {"relaxation_and_ground_state": ["The learned potential PET-OMat, first guess at the structure, which DFT may not use (10 atoms): 9 s on 4 vCPUs (AMD EPYC).", "r²SCAN single point, 4 runs (10 atoms): from 8 s (6×6×6 k-mesh) to 27 s (4×4×4 k-mesh, spin-polarised) on 4 vCPUs (Intel Xeon), summing to 59 s.", "r²SCAN relaxation, 2 runs (10 atoms, 6×6×6 k-mesh, spin-polarised, 4 steps): 11 to 20 s each on 16 vCPUs.", "r²SCAN single point with band energies, 2 runs (10 atoms, 5×5×5 k-mesh): 8 s (bands at 19 k-points) and 15 s (bands at 48 k-points) on 4 vCPUs (Intel Xeon).", "r²SCAN+SOC single point with band energies (10 atoms, 4×4×4 k-mesh, bands at 10 k-points): 48 s on 4 vCPUs (Intel Xeon).", "r²SCAN+SOC single point with band energies (10 atoms, 4×4×4 k-mesh, with a search for the band edges over many further k-points): 15 s on 16 vCPUs (AMD EPYC).", "Together these used 22 vCPU-minutes."]}}